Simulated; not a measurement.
{"formula": "Ba2Rh3Ir2B4", "space_group": "Fmmm", "property": "electric field gradients and quadrupole couplings", "method": {"name": "r²SCAN", "program": "dft", "known_error": "These runs use's own PAW data, which differ from the ground state's."}, "notes": ["The gradients are for atoms at rest. Vzz is the tensor's principal value of largest size. A coupling is the size of eQVzz/h, for the isotope's tabulated quadrupole moment Q (Stone, IAEA, INDC(NDS)-0833, 2021). A site's number counts its element's sites in the structure's order.", "Spin–orbit coupling is left out, which can move the gradients at and beside Ir. In our tests it moved some heavy elements' by next to nothing, and Bi's in Bi₂Se₃ by over half."], "caution": "Some of these results are doubtful; see the notes after them.", "structure": {"cell": {"a": 5.599, "b": 10.525, "c": 11.311}, "sites": [["Ba", "8i", 0, 0, 0.357], ["Rh", "4a", 0, 0, 0], ["Rh", "8e", 0.25, 0.25, 0], ["Ir", "8f", 0.25, 0.25, 0.25], ["B", "16m", 0, 0.1677, 0.1283]], "relaxed_in": "r²SCAN", "starting_structure": "a calculated one, made by putting other elements into a structure from the Materials Project or the Crystallography Open Database and relaxing it with the learned potential PET-OMat"}, "values": {"sites": {"Ba": {"Vzz_1e21_V_per_m2": -19.6, "asymmetry": 0.9, "isotope": "137Ba", "quadrupole_coupling_size_MHz": 112, "highest_NQR_line_MHz": 63.1}, "Rh1": {"Vzz_1e21_V_per_m2": -11.2, "asymmetry": 0.66}, "Rh2": {"Vzz_1e21_V_per_m2": 6.86, "asymmetry": 0.57}, "Ir": {"Vzz_1e21_V_per_m2": 34.4, "asymmetry": 0.05, "Vzz_axis": "along b", "isotope": "191Ir", "quadrupole_coupling_size_MHz": 679, "highest_NQR_line_MHz": 339}, "B": {"Vzz_1e21_V_per_m2": 0.72, "asymmetry": 0.43, "isotope": "11B", "quadrupole_coupling_size_MHz": 0.71, "highest_NQR_line_MHz": 0.366}}}, "ground_state": {"method": "r²SCAN", "program": "dft", "energy_above_hull_meV_per_atom": 7, "magnetic_order": "none"}, "notes_on_the_results": {"notes": ["By Löwdin's projections in the DFT code, Ir's d orbitals hold 7.82 electrons, and dxy + dx²−y² − (dxz + dyz)/2 − dz² is −0.38, with z along the axis of Vzz. These counts move charge from anions to cations, so they compare only between sites with like neighbours, and to about 0.03 electron. A positive imbalance makes Vzz more positive, but uneven p orbitals, which aren't counted, often outweigh it.", "The gradient at Ir is less sure than the known error says.", "At Ba, Rh1, Rh2 and B, a coarser mesh of k-points may change the gradient by up to a quarter, or by 0.04 × 10²¹ V/m² where it is small.", "Where the asymmetry is near 1, Vzz's sign and axis say little."]}, "run_times": {"this_property": ["r²SCAN single point with electric field gradients (11 atoms, 1,215 k-points): 34 s on 4 vCPUs (Intel Xeon).", "r²SCAN single point with electric field gradients on a coarser k-mesh as a check (11 atoms, 640 k-points): 25 s on 4 vCPUs (Intel Xeon).", "r²SCAN single point (11 atoms, 640 k-points): 12 s on 16 vCPUs (AMD EPYC).", "Together these used 7.1 vCPU-minutes."]}}